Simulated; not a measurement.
{"title": "Ni dissolved in ZrC", "series": ["Guests in ZrC, between the sites", "Guests in ZrC, on the C site", "Guests in ZrC, on the Zr site", "Ni in conducting carbides, between the sites", "Ni in conducting carbides, on a metal's site", "Ni in conducting carbides, on a non-metal's site"], "method": "Plane-wave PAW DFT in our DFT code, in a neutral periodic cell of the ideal crystal, of fixed size, at 0 K, with no zero-point energy or spin–orbit coupling. The learned potential PET-OMat-S 1.0 proposed starting structures, and gives none of the values. r²SCAN relaxed them with quicker settings: a 2×2×2 k-mesh, a smearing of 0.2 eV, coarser grids, larger cores for a host's late metals, and plane waves that fade out around 390 eV. r²SCAN's energies are single points at those structures, on a 5×5×5 mesh (interpolated from a coarser one) with that cutoff at 510 eV and a search for lower electronic and magnetic states, and are extrapolated from a smearing of 0.1 eV to none. PBEsol, RPBE and optB86b-vdW gave single points on the coarse mesh, with spin only where r²SCAN has moments and with those structures stretched to each one's own lattice, and take r²SCAN's correction for the mesh.", "definitions": "A solution energy is that of putting one guest atom in the crystal, and is positive where that costs energy. The guest comes from face-centred cubic Ni, whose atoms' moments, in μB, are 0.7 in r²SCAN, 0.6 in PBEsol, 0.7 in RPBE and 0.6 in optB86b-vdW. A removed host atom goes to a reservoir at either of two limits. Each is where the host meets that pure element (hexagonal close-packed Zr; diamond) or, if that comes first, where the other element's vacancies cost nothing. Each method has its own limits, which are named as in r²SCAN. These are outer bounds, which ignore antisites, the host's other compounds and any that the guest would form. A relaxation volume is by how much the defect would swell a free crystal, from the cell's pressure. The strain energy is roughly what that swelling would take off the solution energy, and hasn't been taken off. A route's highest saddle includes the making of any vacancy, and so is its activation energy in equilibrium, along its easiest direction. Routes and sites that aren't listed aren't compared, and may be lower.", "known_errors": "These solution energies haven't been checked against measurements. Interstitials' barriers in compounds haven't been checked against measurements. In compounds, activation energies were on average 51% off the measured ones, and 9 of 10 were too high. That misses our mark for the values. In tests, a final mesh 1.6 times as dense moved 9 solution energies by 0.03 eV on average (0.9% of their size, and 0.06 eV at most). Cells of twice the size moved 15 solution energies by 0.05 eV on average (1.4% of their size, and 0.19 eV at most). VASP in our DFT code's place moved 9 solution energies by 0.01 eV on average (0.3% of their size, and 0.03 eV at most).", "doubts": ["Some of these results are doubtful; see the notes after them."], "host": {"name": "ZrC", "structure": "rock salt", "space_group": "Fm-3m (225)", "r²SCAN lattice constants, Å": [4.712, 4.712, 4.712], "r²SCAN bulk modulus, GPa": 230, "supercell": "128 sites, at least 13.33 Å from their images", "formation energy, eV per atom": {"r²SCAN": -1.06, "PBEsol": -0.93, "RPBE": -0.92, "optB86b-vdW": -0.99}, "r²SCAN mean Bader charges, e": {"Zr": 2.0, "C": -2.0}, "r²SCAN chemical potentials, in eV from the pure elements'": {"Zr-rich (where C vacancies cost nothing)": {"Zr": -0.98, "C": -1.14}, "C-rich": {"Zr": -2.13, "C": 0.0}}}, "sites": {"on the Zr site": {"solution energy, eV": {"against pure Zr": {"r²SCAN": 6.21, "PBEsol": 6.09, "RPBE": 5.75, "optB86b-vdW": 5.98}, "Zr-rich (where C vacancies cost nothing)": {"r²SCAN": 5.23, "PBEsol": 5.19, "RPBE": 4.79, "optB86b-vdW": 5.19}, "C-rich": {"r²SCAN": 4.09, "PBEsol": 4.23, "RPBE": 3.91, "optB86b-vdW": 4.01}}, "agreement": "r²SCAN, PBEsol, RPBE and optB86b-vdW put its value against pure Zr from 5.75 to 6.21 eV, a spread of 7% of r²SCAN's value.", "in r²SCAN": {"guest's nearest atoms' distances, Å": {"C": [2.32, 2.32, 2.32, 2.33, 2.33, 2.33]}, "guest's Bader charge, e": 0.71, "guest's Bader volume, Å³": 10.8, "guest's moment, μB": 0.0, "relaxation volume, Å³": -6.4, "those distances in the perfect crystal, Å": {"C": [2.36, 2.36, 2.36, 2.36, 2.36, 2.36]}, "guest's distance from the site, Å": 0.01, "largest move of a host atom, Å": 0.03, "strain energy of the fixed cell, eV": 0.02, "atoms around the guest (x y z from it, Å)": "C -2.32 0.00 0.00; C 0.01 -2.32 0.00; C 0.00 0.00 2.32; C 0.01 0.00 -2.33; C 0.00 2.33 0.00; C 2.33 0.00 0.00; Zr -2.33 -2.33 0.00; Zr -2.33 0.00 2.34; Zr 0.01 -2.33 2.34; Zr -2.33 0.00 -2.34; Zr 0.00 -2.33 -2.34; Zr -2.33 2.34 0.00; Zr 2.34 -2.33 0.00; Zr 0.01 2.34 2.33; Zr 0.01 2.34 -2.34; Zr 2.34 0.00 2.33; Zr 2.34 0.00 -2.34; Zr 2.34 2.34 0.00"}}, "on the C site": {"solution energy, eV": {"against pure C": {"r²SCAN": 3.22, "PBEsol": 2.92, "RPBE": 2.9, "optB86b-vdW": 2.94}, "Zr-rich (where C vacancies cost nothing)": {"r²SCAN": 2.07, "PBEsol": 1.96, "RPBE": 2.02, "optB86b-vdW": 1.75}, "C-rich": {"r²SCAN": 3.22, "PBEsol": 2.92, "RPBE": 2.9, "optB86b-vdW": 2.94}}, "agreement": "r²SCAN, PBEsol, RPBE and optB86b-vdW put its value against pure C from 2.90 to 3.22 eV, a spread of 10% of r²SCAN's value.", "in r²SCAN": {"guest's nearest atoms' distances, Å": {"Zr": [2.49, 2.5, 2.5, 2.5, 2.5, 2.5]}, "guest's Bader charge, e": -1.21, "guest's Bader volume, Å³": 16.9, "guest's moment, μB": 0.0, "relaxation volume, Å³": 8.7, "those distances in the perfect crystal, Å": {"Zr": [2.36, 2.36, 2.36, 2.36, 2.36, 2.36]}, "guest's distance from the site, Å": 0.0, "largest move of a host atom, Å": 0.14, "strain energy of the fixed cell, eV": 0.03, "atoms around the guest (x y z from it, Å)": "Zr -2.49 0.00 0.00; Zr 0.00 0.00 2.50; Zr 0.00 -2.50 0.00; Zr 0.00 2.50 0.00; Zr 0.00 0.00 -2.50; Zr 2.50 0.00 0.00; C -2.36 -2.36 0.00; C -2.36 0.00 -2.36; C 0.00 -2.36 -2.36; C 0.00 2.36 2.36; C 2.36 0.00 2.36; C 2.36 2.36 0.00; C -2.36 0.00 2.36; C -2.36 2.36 0.00; C 0.00 -2.36 2.36; C 0.00 2.36 -2.36; C 2.37 -2.36 0.00; C 2.37 0.00 -2.36"}}, "added, as an interstitial": {"solution energy, eV": {"r²SCAN": 4.32, "PBEsol": 4.33, "RPBE": 4.34, "optB86b-vdW": 4.38}, "agreement": "r²SCAN, PBEsol, RPBE and optB86b-vdW put it from 4.32 to 4.38 eV, a spread of 1% of r²SCAN's value.", "in r²SCAN": {"form": "The guest lies off the sites, 2.04 Å from the nearest.", "guest's nearest atoms' distances, Å": {"C": [2.04, 2.04, 2.05, 2.05], "Zr": [2.29, 2.29, 2.29, 2.3]}, "guest's Bader charge, e": -0.02, "guest's Bader volume, Å³": 9.0, "guest's moment, μB": 0.0, "relaxation volume, Å³": 14.6, "atoms around the guest (x y z from it, Å)": "C -1.18 -1.18 -1.18; C -1.18 1.18 1.18; C 1.18 1.18 -1.18; C 1.18 -1.18 1.18; Zr -1.32 1.33 -1.32; Zr -1.32 -1.32 1.33; Zr 1.33 -1.32 -1.32; Zr 1.33 1.32 1.33", "strain energy of the fixed cell, eV": 0.09}}}, "compared": {"Zr-rich (where C vacancies cost nothing)": {"lowest of these sites": {"r²SCAN": "C site", "PBEsol": "C site", "RPBE": "C site", "optB86b-vdW": "C site"}, "each route's highest saddle over the guest on its lowest site, or in a pair with a vacancy where that lies lower, eV": {"as an interstitial": {"r²SCAN": 3.42, "PBEsol": 3.58, "RPBE": 3.44, "optB86b-vdW": 3.78}, "by Zr vacancies": {"r²SCAN": 12.53, "PBEsol": 12.65, "RPBE": 11.29, "optB86b-vdW": 13.13}, "by C vacancies": {"r²SCAN": 2.69, "PBEsol": 2.59, "RPBE": 2.45, "optB86b-vdW": 2.74}}, "such a pair's depth under the lowest site, with its vacancy paid for and with no clusters, eV": {"on C sites": {"r²SCAN": 0.15, "PBEsol": 0.17, "RPBE": 0.16, "optB86b-vdW": 0.16}}, "lowest of these routes": {"r²SCAN": "by C vacancies", "PBEsol": "by C vacancies", "RPBE": "by C vacancies", "optB86b-vdW": "by C vacancies"}}, "C-rich": {"lowest of these sites": {"r²SCAN": "C site", "PBEsol": "C site", "RPBE": "C site", "optB86b-vdW": "C site"}, "each route's highest saddle over the guest on its lowest site, eV": {"as an interstitial": {"r²SCAN": 2.12, "PBEsol": 2.44, "RPBE": 2.41, "optB86b-vdW": 2.43}, "by Zr vacancies": {"r²SCAN": 8.95, "PBEsol": 9.57, "RPBE": 8.51, "optB86b-vdW": 9.41}, "by C vacancies": {"r²SCAN": 3.68, "PBEsol": 3.39, "RPBE": 3.17, "optB86b-vdW": 3.76}}, "lowest of these routes": {"r²SCAN": "as an interstitial", "PBEsol": "as an interstitial", "RPBE": "as an interstitial", "optB86b-vdW": "as an interstitial"}}}, "notes_on_the_results": {"doubts": ["The route by Zr vacancies has doubts, which its own record lists."]}, "run_times": ["r²SCAN relaxation of the perfect supercell, in our DFT code (128 atoms): 56 s on 16 vCPUs (AMD EPYC).", "r²SCAN single points at the full cutoff, on the fine mesh with a search for lower electronic states, and on the coarse mesh, in our DFT code, 5 runs (128 to 129 atoms): 635 to 3,047 s each on 16 vCPUs (AMD EPYC, Intel Xeon).", "single points in PBEsol, RPBE, optB86b-vdW, in our DFT code, 4 runs (128 to 129 atoms): 146 to 458 s each on 8 vCPUs (AMD EPYC, Intel Xeon).", "relaxations of a reference crystal or molecule in each functional, in our DFT code, 8 runs (1 to 8 atoms): 5 to 37 s each on 8 vCPUs (AMD EPYC).", "a search for single sites' forms with the learned potential PET-OMat-S 1.0, which only proposes structures, 2 runs (128 atoms): 54 to 85 s each on 4 vCPUs (Intel Xeon).", "r²SCAN relaxations of one site, in our DFT code, 2 runs (128 atoms): 143 to 579 s each on 8 vCPUs (AMD EPYC, Intel Xeon).", "a search for forms and paths with the learned potential PET-OMat-S 1.0, which only proposes structures (129 atoms): 434 s on 8 vCPUs (Intel Xeon).", "a stretch of the search for the lowest path, which is many r²SCAN relaxations and elastic bands, in our DFT code, 2 runs (129 atoms): 3 to 3,239 s each on 16 vCPUs (AMD EPYC, Intel Xeon).", "single points in HSE06, in our DFT code (129 atoms): 55 s on one H100."]}